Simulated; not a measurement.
{"formula": "Sr5O4", "space_group": "I4/m", "property": "relaxed structure and formation energy", "method": {"name": "r²SCAN", "program": "dft", "known_error": "On oxides and halides in our tests, it missed measured formation enthalpies by 0.07 eV per atom and volumes by 1% on average. Its competing phases and elements may have used one too. Put on one zero, their energies agreed within 0.13 meV per atom in nine of ten, but about one magnetic run in fifty ended in another state."}, "notes": ["A learned potential took the relaxation's first steps, and DFT finished it. No distortion of lower symmetry was looked for, except any that an order of spins or orbitals brings, so the crystal may be unstable against one.", "The hull is built from a list of measured and predicted phases of these elements, in the same method. Most of those were relaxed by a learned potential and then loosely by DFT, which in a few left the potential's cell as it was.", "A label such as Sr1 counts that element's sites, in the structure's order.", "The formation energy is relative to fcc Sr (ferromagnetic in r²SCAN, unlike the real metal; the moments lower that metal by about 8 meV per Sr atom) and O₂ molecules.", "Our list of phases has no other structure of this formula, so none was compared."], "caution": "Some of these results are doubtful; see the notes after them.", "values": {"formation_energy_eV_per_atom": -2.551, "energy_above_hull_meV_per_atom": 94, "cohesive_energy_eV_per_atom": 4.81, "band_gap_eV": 0.09, "gap_is_direct": false, "least_direct_gap_eV": 1.02, "density_g_per_cm3": 4.6, "volume_Å3_per_atom": 20.16, "magnetic_order": "none", "dimensions_of_bonding": 3, "is_polar": false, "nearest_neighbours_Å": {"Sr–O": 2.53}, "neighbours": {"Sr1": "4 O at 2.65 Å [SrO₄ square]", "Sr2": "5 O at 2.53 to 2.67 Å [SrO₅ square pyramid]", "O": "6 Sr at 2.53 to 2.67 Å"}, "shortest_distances_of_other_pairs_Å": {"Sr–Sr": 3.61}, "lowest_mixture_of_other_formulas": [{"formula": "SrO", "space_group": "Fm-3m", "share_of_atoms": 0.889, "formation_energy_eV_per_atom": -2.976, "structure_is_from": "the Materials Project"}, {"formula": "Sr", "share_of_atoms": 0.111}], "energy_above_that_mixture_meV_per_atom": 94}, "structure": {"cell": {"a": 8.327, "c": 5.234}, "sites": [["Sr", "2a", 0, 0, 0], ["Sr", "8h", 0.1888, 0.3902, 0], ["O", "8h", 0.1012, 0.6986, 0]], "relaxed_in": "r²SCAN", "before_relaxation": {"source": "a calculated one from the Alexandria database", "space_group": "I4/m", "cell": {"a": 8.395, "c": 5.279}, "sites": [["Sr", "2a", 0, 0, 0], ["Sr", "8h", 0.1889, 0.3899, 0], ["O", "8h", 0.1009, 0.6989, 0]]}}, "notes_on_the_results": {"notes": ["With a gap as narrow as this crystal's, r²SCAN can put the wrong valley lowest, as it does in Ge.", "Through its 4 O, Sr1 shares edges with 4 Sr, and corners with 12 Sr (Sr–O–Sr 92 to 177°). Through its 5 O, Sr2 shares edges with 8 Sr, and corners with 9 Sr (Sr–O–Sr 92 to 177°).", "No moments survive from a start with parallel spins.", "The band gap is indirect, from the zone-boundary point k = (0.5, 0.5, 0.5) to the zone-boundary point k = (1, 0, 0). The least direct gap lies at a point near k = (0.5, 0.5, 0.45). Here k is in the reciprocal axes of the conventional cell.", "In r²SCAN, a gap as narrow as this crystal's is often half the real one, or less."]}, "run_times": {"relaxation_and_ground_state": ["The learned potential PET-MAD, first guess at the structure, which DFT may not use (9 atoms): 11 s on 4 vCPUs (AMD EPYC).", "r²SCAN single point, 5 runs (9 atoms): from 7 s (81 k-points, spin-polarised, light settings) to 14 s (500 k-points) on 4 vCPUs (AMD EPYC), summing to 50 s.", "r²SCAN relaxation (9 atoms, 96 k-points, 5 steps): 14 s on 4 vCPUs (AMD EPYC).", "r²SCAN single point with band energies (9 atoms, 256 k-points, bands at 191 k-points): 11 s on 16 vCPUs (AMD EPYC).", "r²SCAN single point with band energies, 2 runs (9 atoms, 256 k-points): 12 s (bands at 40 k-points) and 13 s (bands at 88 k-points) on 4 vCPUs (AMD EPYC).", "Together these used 9.6 vCPU-minutes."]}}